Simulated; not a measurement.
{"material": "amorphous As₅Te₅₈S₃₇", "nominal_atomic_percent": {"As": 5.0, "S": 37.0, "Te": 58.0}, "how_its_cells_were_made": "A learned potential (a NEP) cooled 6 melts of about 100 atoms (starting temperature 1200 K) at 0.7 K/ps, under 0.3 GPa, and another, PET-MAD, annealed them. VASP, in r²SCAN+rVV10 without spin, then relaxed each glass's atoms and volume at 0 K. The melts were cooled under a load, which was chosen to bring six trial glasses near their measured densities. So fast a quench leaves more disorder than a real glass has, and the composition may really crystallise or unmix.", "cell": "Number 5 of 5. One cell's values scatter about the glass's.", "atoms_in_the_cell": {"As": 6, "S": 37, "Te": 58}, "structure": {"method": "A learned potential's quench, last relaxed in r²SCAN+rVV10 by our DFT code.", "cubic_cell_side_angstrom": 14.832, "positions_angstrom": {"As": [[0.88, 10.22, 12.38], [7.04, 6.85, 2.01], [13.81, 0.53, 13.9], [14.54, 0.1, 4.4], [1.4, 12.65, 0.9], [13.95, 0.83, 9.52]], "S": [[2.77, 12.99, 13.92], [1.72, 14.25, 5.29], [2.92, 12.39, 7.52], [4.05, 7.9, 3.49], [13.77, 9.12, 11.89], [6.36, 7.51, 14.78], [7.4, 2.21, 4.93], [14.74, 9.46, 7.92], [12.75, 7.62, 0.23], [7.68, 2.97, 6.79], [14.41, 13.6, 10.43], [14.55, 2.37, 11.06], [1.35, 0.08, 1.54], [13.56, 0.47, 6.33], [11.62, 2.9, 4.82], [1.16, 9.75, 14.55], [13.1, 4.26, 8.24], [9.07, 6.2, 1.22], [7.7, 8.77, 3.04], [11.26, 6.76, 11.06], [8.2, 1.58, 12.61], [14.18, 0.49, 1.32], [5.74, 8.0, 9.07], [3.08, 12.1, 2.3], [5.23, 2.09, 14.77], [10.09, 6.64, 12.74], [9.82, 1.52, 9.21], [6.51, 14.08, 10.92], [2.08, 2.82, 4.53], [14.44, 4.0, 14.62], [13.26, 13.18, 13.64], [4.59, 0.63, 3.39], [1.25, 0.88, 8.69], [11.75, 1.39, 14.4], [2.53, 8.65, 11.89], [10.63, 6.14, 6.25], [10.07, 7.52, 9.55]], "Te": [[7.2, 11.79, 10.49], [11.63, 9.25, 3.32], [5.59, 3.16, 10.72], [8.14, 14.24, 1.64], [7.09, 8.73, 6.83], [1.69, 8.48, 3.1], [12.98, 11.1, 7.69], [7.45, 1.06, 8.37], [3.24, 2.59, 13.59], [3.21, 11.91, 9.86], [5.55, 10.41, 12.3], [11.02, 13.24, 4.1], [5.46, 3.87, 1.75], [4.06, 14.36, 10.65], [0.73, 13.66, 7.41], [2.57, 7.84, 9.6], [14.06, 7.08, 13.13], [4.23, 8.65, 0.21], [0.53, 6.04, 10.01], [3.73, 3.53, 8.55], [9.78, 9.4, 13.14], [7.19, 12.36, 3.38], [9.94, 0.49, 11.37], [11.27, 12.93, 0.21], [9.56, 12.29, 12.98], [4.86, 2.59, 4.82], [4.06, 4.99, 12.47], [13.71, 9.59, 1.36], [6.77, 7.24, 11.04], [8.38, 12.8, 7.23], [12.44, 12.1, 10.24], [13.77, 12.36, 3.87], [4.43, 6.5, 5.48], [10.02, 0.84, 3.16], [9.82, 9.85, 10.34], [4.93, 13.64, 14.75], [2.48, 6.41, 14.7], [9.47, 10.21, 6.89], [1.84, 6.56, 6.4], [12.09, 3.78, 13.84], [13.76, 5.92, 3.53], [9.04, 3.77, 1.25], [8.85, 3.91, 13.14], [4.47, 1.11, 7.31], [10.91, 13.91, 6.82], [12.67, 3.91, 10.84], [13.72, 7.17, 8.02], [10.73, 4.3, 7.67], [1.31, 3.77, 6.54], [5.26, 10.63, 6.33], [7.8, 4.79, 10.14], [2.84, 4.6, 1.97], [6.3, 11.19, 0.01], [5.14, 13.61, 4.9], [11.12, 4.92, 3.9], [1.85, 11.07, 4.11], [9.41, 9.99, 1.82], [14.33, 3.63, 2.19]]}}, "density": {"method": "The volume that VASP's r²SCAN+rVV10 gave after the learned potential's quench.", "known_error": "It was about 4% under the measured density in 32 chalcogenide glasses and films.", "g_per_cm3": 4.6}, "thermal_conductivity": {"method": "Calculated by the harmonic theory of Allen and Feldman, in r²SCAN+rVV10 without spin, by our plane-wave PAW DFT code. That relaxed the cell's atoms again at its volume, to 0.003 eV/Å, and found its force constants by perturbation theory, at 300 eV and Γ. They were interpolated to 4×4×4 wavevectors, with the long-ranged forces of the Born charges. A mode's diffusivity sums its couplings to the others by the heat flux, and we gave that sum's delta function a Gaussian's standard deviation of 0.34 meV, which is four spacings of the lower half of the modes. The modes have Bose–Einstein statistics, and the structure is frozen at every temperature. Anharmonicity, the long free paths of sound waves, any electrons' heat and a film's interfaces are left out.", "known_error": "It usually reads low, and it failed its check on changes. For about 35 chalcogenide glasses and films at room temperature, it gave a median of about 0.75 of the measured value, and 0.6 to 1.15 for eight in ten. Most bulk selenides read about 0.7, as did Ge₂Sb₂Te₅, the best-measured film, while one laboratory's films and two Te-rich glasses mostly read high. It followed the changes among bulk Ge–Ga–Se glasses, but among like tellurides it did worse than assuming none. Other temperatures are unchecked, and many such glasses soften or crystallise below 600 K.", "at_300_k_w_per_m_k": 0.142, "along_x_y_and_z_at_300_k_w_per_m_k": [0.146, 0.139, 0.14], "by_temperature_w_per_m_k": {"100 K": 0.132, "150 K": 0.138, "200 K": 0.14, "250 K": 0.141, "300 K": 0.142, "400 K": 0.142, "500 K": 0.142, "600 K": 0.143}}, "dielectric_response": {"method": "Perturbation theory in r²SCAN+rVV10 by our DFT code, on one shifted k-point, with the ions' part from the harmonic modes at Γ. One soft mode can dominate that part in a cell.", "known_error": "These weren't checked against measurements, and defect levels in a quenched cell's gap can inflate them. In 99 chalcogenide cells the electronic constant was a median 6% above that of a method in VASP, and the static one 9%. In this cell, the program warned that the k-points may be too few for this response.", "electronic_dielectric_constant": 13.7, "static_dielectric_constant": 28.4, "mean_born_charges_e": {"As": 1.92, "S": -1.35, "Te": 0.66}}, "notes_on_the_results": {"remarks": ["One melt gave no relaxation. The relaxation stalled."]}, "run_times": ["r²SCAN+rVV10 relaxation, perturbation theory with a field and Allen–Feldman sums in our DFT code (101 atoms): 971 s on 16 vCPUs (AMD EPYC)."]}